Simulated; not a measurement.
{"material": "amorphous SiO₂/largely crystalline HfO₂ with an oxide layer of W, at 3.6×10¹⁴ cations/cm²", "family": "thinner and thicker dipole layers between amorphous silica and largely crystalline hafnia", "design": {"dopant": "W", "codopant": null, "share": 50, "cations": 4}, "added_cations_1e14_per_cm2": {"W": 3.63}, "method": "Learned potentials made this structure. NEP89 quenched the two films, and PET-MAD relaxed them, and then, with every mass set to 25 u, melted the middle of the stack at 5000 K, held it at 3200 K for 4.5 ps, cooled it to 1400 K in 9 ps and then to 100 K, and relaxed it. r²SCAN at 500 eV (PAW, Γ point, dipole correction) then relaxed it for up to 12 steps, towards 0.12 eV/Å. Atoms tagged 0 stayed where the potentials put them, and those tagged 2 moved as one body. The undoped stacks' and crystalline oxides' values were calculated beforehand in the DFT code, with the same PAW files. A threshold shift is the vacuum step of a blank, which is the same stack with a layer of HfO₂, less this stack's. The blank's layer has as many cations as this one. What HSE06 adds to the blank is taken from a blank with eight. No cell was tested for whether bonds still join the silica to the hafnia.", "check_against_measurements": "At this dose the method failed its check. With La, Al and Y, mean shifts from the blank were 0.165 V off, where predicting no shift gives 0.166, though the three came out in the measured order. From the stack with no layer, which wasn't the check's zero, they were 0.05 V off. The measured values were interpolated or scaled from other doses, and the other elements and quantities are unchecked at this one. No measured shift was compared for W.", "limits": "There is no silicon channel, gate metal or fixed charge, and the layer was put at the interface by hand. The potentials have no explicit long-range electrostatics. PET-MAD's energies favour large dipoles more than r²SCAN's do, so it probably exaggerates differences between layers. The slab's free faces can set its gap. The melt's height is fixed by an assumed volume for each oxide, which the added thickness mostly repeats.", "note": "This is one small glass. Its step scatters from glass to glass by 0.6 to 1.2 V, depending on the layer, so only the mean of many is a prediction. A state's shares are as the DFT code divides it among the atoms, and another division would give other shares.", "zero_of_the_shifts": "The blank only adds HfO₂ to HfO₂, which should shift nothing, yet its vacuum step lies 0.21 ± 0.05 V from that of the stack with no layer, for an unknown cause. So the zero of these shifts is unsure by about that much, and those from the blank were mostly more negative than the measured ones. This layer's mean shift is negative from the blank and positive from the stack with no layer, so the calculation doesn't show which way it moves a threshold.", "threshold_shift_of_all_cells_V": {"mean": -0.189, "standard_error": 0.075, "cells": 126, "mean_from_the_stack_with_no_layer": 0.023}, "r2SCAN": {"vacuum_step_hafnia_less_silica_eV": -1.101, "slab_gap_eV": 3.254, "highest_filled_state_shares": {"Si": 0.0, "O": 0.95, "Hf": 0.05, "W": 0.0}, "lowest_empty_state_shares": {"Si": 0.01, "O": 0.4, "Hf": 0.05, "W": 0.54}, "threshold_shift_V": -0.339, "largest_force_left_eV_per_angstrom": 0.072, "dopants": {"W": {"effective_coordination_number": 4.18, "oxygen_bond_angstrom": 1.809, "share_of_its_oxygens_on_Si": 0.12, "share_of_its_oxygens_on_Hf": 0.65}}, "Si_O_Si_bridges": 46, "oxygens_on_one_Si": 4, "O_O_bonds": 0}, "structure_from_the_learned_potentials": {"cell_angstrom": [10.5, 10.5, 29.0], "elements": "Si Si Si O O Si O Si O O O O O Si O Si O Si O O O Si O O Si O O O O O Si Si Si O Si Si O Si O O O O Si O Si O O O O O Si Si O O O Si Si O O O Si O O Si O O O O O O O O O O Hf O Hf Hf Hf O O Hf O O O O O O Hf Hf O Hf Hf O O Hf Hf O O Hf Hf Hf O O O Hf O Hf O Hf Hf O O O O O Hf O O Hf O O O O O O O O O O Hf O O O O O Hf O O Hf O O O Hf O O O O O O W W O O W O O O W O", "tags": "0111111110000101010111011111001000110011111001111100000000010000100101112111222211211221122121221212212121112212111211221111212112112221212222211111111111111111", "positions_angstrom": [[6.223, 4.49, 6.635], [6.279, 4.38, 9.708], [8.427, 2.548, 10.675], [1.886, 4.884, 14.478], [9.903, 8.554, 14.562], [1.766, 5.953, 10.298], [1.019, 4.98, 9.281], [0.485, 9.709, 14.656], [6.037, 8.308, 12.954], [4.187, 0.811, 5.984], [7.568, 8.087, 6.086], [6.368, 3.982, 8.163], [7.666, 4.291, 5.887], [4.831, 7.386, 12.319], [9.73, 7.758, 7.567], [4.537, 1.548, 12.059], [4.166, 2.169, 8.179], [7.564, 1.134, 13.105], [9.373, 4.705, 7.822], [8.603, 1.957, 12.177], [3.638, 0.427, 12.806], [2.775, 9.585, 12.522], [4.89, 8.663, 6.44], [5.242, 8.745, 19.281], [7.158, 9.045, 12.018], [7.088, 5.752, 9.884], [7.761, 7.868, 11.065], [6.72, 10.085, 10.817], [3.679, 10.112, 8.278], [10.27, 10.38, 7.295], [7.415, 0.051, 9.411], [9.988, 9.17, 8.309], [6.169, 7.696, 6.895], [6.127, 0.39, 8.46], [6.635, 7.274, 10.006], [4.022, 4.593, 11.699], [9.416, 6.224, 5.538], [9.2, 7.764, 6.033], [9.678, 3.435, 10.197], [2.498, 5.04, 11.403], [3.516, 8.171, 12.843], [2.433, 9.477, 10.947], [1.774, 8.294, 10.075], [8.571, 9.499, 8.986], [10.389, 3.931, 8.834], [5.185, 7.488, 10.729], [8.309, 1.374, 9.593], [7.014, 3.311, 10.656], [0.851, 7.192, 10.925], [7.248, 6.951, 15.048], [9.216, 4.729, 6.191], [3.746, 9.859, 6.658], [6.428, 7.874, 8.519], [5.076, 3.48, 6.03], [2.205, 9.547, 6.118], [0.645, 10.102, 5.962], [0.906, 2.618, 6.292], [0.977, 9.071, 8.929], [0.717, 1.18, 5.49], [4.771, 4.524, 10.257], [3.995, 2.358, 6.558], [5.842, 6.102, 6.597], [2.51, 2.918, 6.166], [4.596, 0.791, 8.941], [4.474, 1.142, 10.496], [0.59, 2.769, 7.912], [10.373, 3.712, 5.616], [2.72, 7.063, 9.504], [10.183, 8.895, 5.267], [5.08, 8.881, 16.305], [6.02, 1.431, 12.7], [4.678, 5.791, 12.615], [9.852, 4.604, 21.911], [7.568, 1.751, 14.636], [6.453, 1.737, 19.594], [10.242, 0.689, 14.83], [1.103, 0.469, 22.204], [6.352, 8.377, 23.301], [2.848, 3.131, 23.303], [6.352, 9.851, 21.912], [4.649, 0.877, 20.005], [7.868, 4.68, 18.243], [6.351, 1.879, 21.718], [1.115, 0.614, 20.123], [1.566, 1.926, 17.798], [4.6, 1.834, 23.676], [1.102, 1.839, 23.676], [4.586, 5.874, 20.061], [8.494, 9.876, 18.345], [9.852, 3.133, 23.304], [2.853, 9.854, 21.918], [9.691, 7.032, 19.565], [6.349, 3.13, 23.303], [0.864, 6.979, 16.252], [1.102, 7.087, 23.677], [9.855, 8.382, 23.305], [1.706, 8.516, 17.658], [2.852, 1.881, 21.718], [7.983, 5.812, 20.021], [4.602, 0.467, 22.203], [4.599, 5.716, 22.197], [10.283, 2.093, 19.631], [6.355, 7.128, 21.714], [3.591, 3.52, 18.734], [8.098, 1.834, 23.675], [3.312, 3.009, 16.736], [9.665, 5.512, 15.01], [2.762, 1.699, 19.508], [8.103, 7.084, 23.67], [1.101, 5.721, 22.201], [6.163, 7.164, 19.698], [1.098, 4.281, 23.73], [6.697, 0.391, 18.075], [9.221, 3.456, 18.714], [10.372, 3.307, 16.057], [4.6, 4.276, 23.724], [9.134, 7.317, 15.861], [1.354, 3.24, 19.954], [9.858, 1.884, 21.72], [2.852, 8.38, 23.303], [1.329, 9.744, 16.054], [2.084, 2.006, 15.423], [10.436, 8.65, 18.578], [6.409, 3.493, 18.865], [8.1, 4.277, 23.726], [8.281, 0.864, 20.029], [9.854, 9.854, 21.917], [8.04, 8.363, 19.626], [9.823, 0.891, 17.662], [6.351, 4.601, 21.911], [2.697, 5.318, 19.22], [2.826, 6.987, 18.172], [4.603, 7.082, 23.67], [2.85, 7.131, 21.716], [9.862, 7.133, 21.717], [4.203, 1.448, 17.458], [8.1, 5.716, 22.199], [0.922, 5.989, 20.006], [2.849, 4.604, 21.915], [8.102, 0.466, 22.204], [4.604, 9.524, 23.728], [8.1, 9.526, 23.729], [1.104, 9.53, 23.733], [4.756, 10.076, 17.93], [6.34, 6.408, 17.735], [1.92, 4.626, 17.215], [2.822, 9.946, 18.415], [9.22, 6.239, 17.722], [7.491, 4.221, 16.259], [6.784, 4.284, 13.576], [0.484, 1.651, 16.261], [6.638, 3.347, 14.977], [1.424, 9.704, 13.362], [4.895, 3.279, 15.44], [5.87, 7.238, 16.153], [4.057, 3.084, 12.322], [8.043, 8.727, 16.832], [7.93, 10.05, 13.046], [0.807, 5.182, 15.758], [4.637, 6.252, 15.525]]}, "structure_after_r2SCAN": {"cell_angstrom": [10.5, 10.5, 29.0], "elements": "Si Si Si O O Si O Si O O O O O Si O Si O Si O O O Si O O Si O O O O O Si Si Si O Si Si O Si O O O O Si O Si O O O O O Si Si O O O Si Si O O O Si O O Si O O O O O O O O O O Hf O Hf Hf Hf O O Hf O O O O O O Hf Hf O Hf Hf O O Hf Hf O O Hf Hf Hf O O O Hf O Hf O Hf Hf O O O O O Hf O O Hf O O O O O O O O O O Hf O O O O O Hf O O Hf O O O Hf O O O O O O W W O O W O O O W O", "tags": "0111111110000101010111011111001000110011111001111100000000010000100101112111222211211221122121221212212121112212111211221111212112112221212222211111111111111111", "positions_angstrom": [[6.223, 4.49, 6.635], [6.293, 4.378, 9.708], [8.428, 2.544, 10.683], [2.254, 4.645, 14.781], [10.26, 8.326, 14.951], [1.771, 5.939, 10.331], [1.042, 4.954, 9.305], [0.833, 9.493, 15.012], [6.195, 8.198, 12.976], [4.187, 0.811, 5.984], [7.568, 8.087, 6.086], [6.368, 3.982, 8.163], [7.666, 4.291, 5.887], [4.957, 7.322, 12.339], [9.73, 7.758, 7.567], [4.604, 1.515, 12.072], [4.166, 2.169, 8.179], [7.633, 1.076, 13.101], [9.373, 4.705, 7.822], [8.629, 1.956, 12.18], [3.703, 0.389, 12.804], [2.853, 9.526, 12.598], [4.89, 8.663, 6.44], [5.775, 8.428, 19.687], [7.244, 8.989, 11.999], [7.137, 5.731, 9.854], [7.851, 7.844, 11.014], [6.727, 10.026, 10.819], [3.679, 10.112, 8.278], [10.27, 10.38, 7.295], [7.404, 0.037, 9.418], [9.988, 9.17, 8.309], [6.169, 7.696, 6.895], [6.127, 0.39, 8.46], [6.698, 7.253, 9.987], [4.066, 4.57, 11.714], [9.416, 6.224, 5.538], [9.2, 7.764, 6.033], [9.671, 3.43, 10.188], [2.542, 5.051, 11.438], [3.654, 8.133, 12.828], [2.313, 9.445, 11.071], [1.72, 8.284, 10.123], [8.571, 9.499, 8.986], [10.389, 3.931, 8.834], [5.267, 7.441, 10.746], [8.288, 1.362, 9.617], [7.014, 3.312, 10.673], [0.801, 7.149, 10.932], [7.671, 6.724, 15.442], [9.216, 4.729, 6.191], [3.746, 9.859, 6.658], [6.428, 7.874, 8.519], [5.076, 3.48, 6.03], [2.205, 9.547, 6.118], [0.645, 10.102, 5.962], [0.906, 2.618, 6.292], [0.977, 9.071, 8.929], [0.717, 1.18, 5.49], [4.788, 4.53, 10.256], [3.995, 2.358, 6.558], [5.842, 6.102, 6.597], [2.51, 2.918, 6.166], [4.596, 0.791, 8.941], [4.515, 1.129, 10.501], [0.59, 2.769, 7.912], [10.373, 3.712, 5.616], [2.717, 7.082, 9.571], [10.183, 8.895, 5.267], [5.548, 8.573, 16.721], [6.087, 1.373, 12.721], [4.775, 5.73, 12.643], [10.38, 4.269, 22.326], [7.736, 1.588, 14.664], [6.968, 1.422, 20.013], [10.616, 0.469, 15.271], [1.631, 0.134, 22.619], [6.88, 8.043, 23.716], [3.376, 2.796, 23.718], [6.88, 9.516, 22.327], [5.163, 0.555, 20.413], [8.388, 4.341, 18.615], [6.879, 1.544, 22.133], [1.64, 0.296, 20.523], [2.083, 1.642, 18.204], [5.128, 1.499, 24.091], [1.63, 1.504, 24.091], [5.104, 5.589, 20.463], [9.01, 9.566, 18.787], [10.38, 2.798, 23.718], [3.381, 9.519, 22.332], [10.217, 6.704, 19.964], [6.877, 2.795, 23.718], [1.308, 6.714, 16.607], [1.63, 6.752, 24.092], [10.383, 8.047, 23.72], [2.188, 8.237, 17.977], [3.38, 1.547, 22.133], [8.515, 5.477, 20.412], [5.13, 0.132, 22.618], [5.127, 5.381, 22.612], [10.787, 1.774, 20.068], [6.883, 6.793, 22.129], [4.071, 3.261, 19.138], [8.626, 1.5, 24.089], [3.776, 2.688, 17.168], [10.085, 5.221, 15.432], [3.266, 1.426, 19.945], [8.631, 6.75, 24.085], [1.629, 5.386, 22.615], [6.706, 6.852, 20.11], [1.626, 3.946, 24.145], [7.217, 0.074, 18.506], [9.743, 3.135, 19.112], [10.852, 3.033, 16.496], [5.128, 3.941, 24.139], [9.58, 7.037, 16.255], [1.849, 2.906, 20.408], [10.386, 1.549, 22.135], [3.38, 8.045, 23.718], [1.756, 9.462, 16.363], [2.542, 1.682, 15.818], [10.963, 8.324, 18.969], [6.946, 3.19, 19.324], [8.628, 3.942, 24.141], [8.803, 0.539, 20.451], [10.382, 9.519, 22.331], [8.579, 8.046, 20.059], [10.346, 0.575, 18.097], [6.879, 4.266, 22.326], [3.236, 5.088, 19.596], [3.335, 6.718, 18.502], [5.131, 6.748, 24.085], [3.378, 6.796, 22.131], [10.39, 6.798, 22.132], [4.744, 1.173, 17.887], [8.628, 5.381, 22.614], [1.458, 5.683, 20.402], [3.377, 4.269, 22.33], [8.63, 0.131, 22.618], [5.132, 9.189, 24.143], [8.628, 9.191, 24.144], [1.632, 9.195, 24.148], [5.266, 9.774, 18.352], [6.851, 6.082, 18.148], [2.427, 4.358, 17.542], [3.322, 9.635, 18.742], [9.73, 5.92, 18.115], [7.906, 3.84, 16.639], [7.056, 4.265, 13.966], [0.96, 1.373, 16.679], [6.98, 3.185, 15.265], [1.643, 9.576, 13.637], [5.266, 3.029, 15.775], [6.315, 6.921, 16.587], [4.126, 3.055, 12.32], [8.535, 8.41, 17.29], [8.044, 10.003, 12.993], [1.255, 4.905, 16.127], [5.1, 5.914, 15.951]]}, "run_times": ["melt and quench of 2 cells with the learned potential PET-MAD, 64 runs (160 atoms): 2,167 to 4,503 s each on 4 vCPUs (AMD EPYC, Intel Xeon).", "r²SCAN relaxation, 128 runs (160 atoms): 120 to 863 s each on 16 vCPUs (AMD EPYC, Intel Xeon).", "HSE06 single point, 4 runs (160 atoms): 440 to 1,287 s each on 16 vCPUs (AMD EPYC, Intel Xeon)."]}